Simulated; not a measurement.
{"formula": "Ca3Se2S", "space_group": "P-3m1", "property": "phonon spectrum", "method": {"name": "harmonic phonons by finite displacements in r²SCAN+rVV10", "program": "The DFT code for the forces and phonopy 4.13 for the interpolation, with our own scripts for the force constants and sums", "known_error": "In our tests of r²SCAN on insulators without moments, the highest optical frequency at Γ, without any longitudinal shift, was typically 1.3% from the measured one (91 crystals) and the entropy at 298 K 1.2% (62), with nine in ten within about 6 and 4%, but one soft polar mode was 30% too low."}, "notes": ["The force constants are from frozen waves at 8 distinct wavevectors, on a superlattice that is at least 16 Å across.", "The LO–TO splitting is from Born charges and ε∞ found by perturbation theory with r²SCAN.", "The optical frequencies at Γ are without the shift of the longitudinal modes.", "The sums over the modes are given whether or not the crystal survives to each temperature, and leave out anharmonicity and thermal expansion.", "An instability between the calculated wavevectors could be missed, as could a weak one to a uniform strain.", "The Debye temperature is that of a Debye spectrum with the same mean frequency, and can lie far from the usual one, which rests on the sound waves.", "The dispersion's lines are in the reciprocal axes of the conventional cell, and run from Γ up to the wave that doubles the primitive cell. A point with * is interpolated, which is least sure for the lowest branches, and can make a real mode imaginary. At ζ = 0 the longitudinal modes have their shift for that direction.", "The remaining notes are on the crystal's structure and ground state.", "The gap in r²SCAN+rVV10 is typically 20 to 30% too narrow, by our tests."], "structure": {"cell": {"a": 4.122, "c": 10.1}, "sites": [["Ca", "1a", 0, 0, 0], ["Ca", "2d", "1/3", "2/3", 0.341], ["Se", "2d", "1/3", "2/3", 0.8296], ["S", "1b", 0, 0, 0.5]], "relaxed_in": "r²SCAN+rVV10", "starting_structure": "a calculated one from the Open Quantum Materials Database"}, "values": {"has_imaginary_modes": false, "highest_frequency_cm-1": 318, "optical_frequencies_at_gamma_cm-1": [101, 101, 122, 122, 142, 171, 174, 174, 183, 183, 209, 215, 215, 272, 293], "highest_longitudinal_frequency_at_gamma_cm-1": 318, "frequencies_at_zone_boundary_cm-1": {"A": [55, 55, 63, 63, 80, 92, 144, 144, 161, 161, 187, 187, 194, 215, 215, 267, 276, 318], "M": [92, 94, 113, 131, 134, 141, 146, 166, 173, 182, 182, 186, 202, 217, 222, 233, 248, 257], "L": [94, 109, 110, 122, 134, 137, 155, 161, 161, 184, 191, 192, 200, 216, 216, 225, 249, 267]}, "dispersion_cm-1": {"(ζ, 0, 0)": {"ζ = 0": [0, 0, 0, 101, 101, 122, 122, 142, 171, 174, 174, 183, 191, 209, 215, 272, 293, 302], "ζ = 1/8*": [39, 42, 64, 99, 101, 119, 130, 156, 167, 170, 181, 187, 199, 208, 215, 258, 278, 299], "ζ = 1/4": [71, 80, 98, 103, 111, 121, 145, 164, 167, 180, 188, 190, 202, 215, 216, 234, 249, 290], "ζ = 3/8*": [89, 97, 104, 117, 121, 143, 151, 165, 169, 182, 187, 189, 204, 216, 222, 225, 237, 274], "ζ = 1/2": [92, 94, 113, 131, 134, 141, 146, 166, 173, 182, 182, 186, 202, 217, 222, 233, 248, 257]}, "(ζ, ζ, 0)": {"ζ = 0": [0, 0, 0, 101, 101, 122, 122, 142, 171, 174, 174, 183, 191, 209, 215, 272, 293, 302], "ζ = 1/6*": [76, 95, 101, 107, 119, 129, 145, 160, 168, 184, 186, 192, 211, 213, 220, 226, 241, 283], "ζ = 1/4": [102, 111, 112, 128, 131, 140, 155, 161, 182, 182, 186, 199, 204, 219, 223, 223, 231, 255], "ζ = 1/3*": [116, 118, 118, 128, 128, 150, 157, 174, 174, 189, 194, 194, 215, 215, 220, 221, 234, 234], "ζ = 1/2": [92, 94, 113, 131, 134, 141, 146, 166, 173, 182, 182, 186, 202, 217, 222, 233, 248, 257]}, "(0, 0, ζ)": {"ζ = 0": [0, 0, 0, 101, 101, 122, 122, 142, 174, 174, 177, 183, 183, 215, 215, 272, 273, 318], "ζ = 1/8*": [15, 15, 22, 96, 96, 126, 126, 136, 172, 172, 180, 184, 184, 215, 215, 270, 274, 318], "ζ = 1/4*": [30, 30, 44, 85, 85, 123, 134, 134, 168, 168, 186, 186, 187, 215, 215, 269, 275, 318], "ζ = 3/8*": [44, 44, 64, 73, 73, 106, 141, 141, 164, 164, 187, 187, 192, 215, 215, 268, 276, 318], "ζ = 1/2": [55, 55, 63, 63, 80, 92, 144, 144, 161, 161, 187, 187, 194, 215, 215, 267, 276, 318]}}, "density_of_states": {"bin_width_cm-1": 20, "percent_of_modes": [0, 0, 1, 3, 7, 10, 12, 6, 12, 16, 13, 10, 4, 3, 2, 0]}, "mean_frequency_cm-1": 171, "mean_frequency_by_element_cm-1": {"Ca": 183, "Se": 134, "S": 209}, "debye_temperature_of_the_mean_frequency_K": 328, "widest_gap_cm-1": 0, "zero_point_energy_meV_per_atom": 31.8, "vibrational_free_energy_meV_per_atom": {"50 K": 31, "100 K": 28, "200 K": 11, "298 K": -17, "600 K": -147, "1000 K": -378}, "vibrational_entropy_J_per_K_mol_atoms": {"50 K": 2.3, "100 K": 9.7, "200 K": 22.9, "298 K": 32.0, "600 K": 48.9, "1000 K": 61.5}, "isochoric_heat_capacity_J_per_K_mol_atoms": {"50 K": 6.0, "100 K": 15.4, "200 K": 21.8, "298 K": 23.5, "600 K": 24.6, "1000 K": 24.8}, "isochoric_specific_heat_at_298_K_J_per_g_K": 0.454, "mean_on_site_force_constant_N_per_m": {"Ca": 85, "Se": 92, "S": 86}, "rms_displacement_along_one_axis_at_298_K_Å": {"Ca": 0.092, "Se": 0.087, "S": 0.089}, "rms_displacement_along_one_axis_at_0_K_Å": {"Ca": 0.051, "Se": 0.042, "S": 0.052}, "rms_displacement_by_axis_at_298_K_Å": {"Ca": {"c": 0.092, "perpendicular to c": 0.092}, "Se": {"c": 0.087, "perpendicular to c": 0.087}, "S": {"c": 0.089, "perpendicular to c": 0.088}}}, "ground_state": {"method": "r²SCAN+rVV10", "program": "dft", "energy_above_hull_meV_per_atom": 6, "magnetic_order": "none"}, "notes_on_the_results": {"notes": ["The zone's boundary is listed only where a wave doubles the cell. The softest mode there has 68% of its kinetic energy on Se and 32% on Ca, and moves the atoms mostly perpendicular to c. Ca moves furthest.", "The spectrum has no gap wider than 6 cm⁻¹."]}, "run_times": {"this_property": ["r²SCAN+rVV10 single point, 9 runs (6 atoms, 192 k-points): 9 to 30 s each on 4 vCPUs (AMD EPYC), summing to 3.3 min.", "r²SCAN+rVV10 single point, 39 runs: from 9 s to 36 s (both of those: 12 atoms, 96 k-points) on 16 vCPUs, summing to 12 min.", "r²SCAN DFPT permittivity and Born charges with their ground state (6 atoms, 72 k-points, further k-points of its own for the field's response): 20 s on 4 vCPUs (AMD EPYC).", "phonopy, phonon spectrum and thermal properties from given force constants (6 atoms): 2 s on 4 vCPUs (AMD EPYC).", "phonopy, phonon density of states from given force constants (6 atoms): 2 s on 4 vCPUs (AMD EPYC).", "phonopy, phonon dispersion from given force constants (6 atoms): 2 s on 4 vCPUs (AMD EPYC).", "Together these used 3.5 vCPU-hours."]}}